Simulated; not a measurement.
{"formula": "Sr3Ru2O9", "space_group": "P-1", "property": "effective masses", "method": {"name": "r²SCAN without spin–orbit coupling or phonons, as the bare bands' conductivity masses, averaged over each edge's carriers at 300 K", "program": "The DFT code and BoltzTraP2 26.3.1", "known_error": "We have no test on magnets or on bands as narrow as its electrons' and holes', whose masses depend strongly on the functional, and whose real carriers often hop as small polarons."}, "notes": ["A carrier's mass is the harmonic mean over directions.", "The distance to the next band is the least at one k-point, among the states within 0.1 eV of the edge.", "A density-of-states mass is that of one band with both spins which would hold as many carriers.", "The moments are held in their order, which a real crystal may have lost at 300 K. Another order, even of nearly the same energy, can halve or double a heavy mass.", "Values are capped at 50 mₑ. A heavier mass is only rough, and the interpolation's noise can make it far too light.", "Coordinates of k are in the reciprocal axes of the conventional cell.", "The remaining notes are on the crystal's structure and ground state.", "r²SCAN can choose the wrong magnetic order, or give one to a crystal that really has none."], "caution": "Some of these results are doubtful; see the notes after them.", "structure": {"cell": {"a": 6.968, "b": 8.149, "c": 14.132, "alpha": 80.15, "beta": 85.49, "gamma": 80.95}, "sites": [["Sr", "2i", 0.0997, 0.2649, 0.1967], ["Sr", "2i", 0.1133, 0.2474, 0.6919], ["Sr", "2i", 0.2527, 0.017, 0.4412], ["Sr", "2i", 0.259, 0.0308, 0.943], ["Sr", "2i", 0.386, 0.5118, 0.3785], ["Sr", "2i", 0.3939, 0.5065, 0.8784], ["Ru", "2i", 0.1411, 0.6515, 0.5816], ["Ru", "2i", 0.143, 0.6554, 0.0782], ["Ru", "2i", 0.3421, 0.8416, 0.1836], ["Ru", "2i", 0.3464, 0.8435, 0.6823], ["O", "2i", 0.0325, 0.7467, 0.472], ["O", "2i", 0.0386, 0.7654, 0.969], ["O", "2i", 0.0399, 0.4487, 0.3424], ["O", "2i", 0.0597, 0.8574, 0.1423], ["O", "2i", 0.0637, 0.8703, 0.6387], ["O", "2i", 0.0681, 0.4418, 0.8677], ["O", "2i", 0.2599, 0.8525, 0.3063], ["O", "2i", 0.2654, 0.8806, 0.8001], ["O", "2i", 0.2767, 0.4479, 0.5521], ["O", "2i", 0.283, 0.4567, 0.0572], ["O", "2i", 0.2901, 0.6061, 0.2044], ["O", "2i", 0.2982, 0.6108, 0.7082], ["O", "2i", 0.3594, 0.0481, 0.1173], ["O", "2i", 0.3768, 0.0404, 0.606], ["O", "2i", 0.3815, 0.7508, 0.5499], ["O", "2i", 0.3882, 0.2232, 0.3005], ["O", "2i", 0.3917, 0.7665, 0.0485], ["O", "2i", 0.3964, 0.2241, 0.7948]], "relaxed_in": "r²SCAN", "starting_structure": "a calculated one from the Alexandria database"}, "values": {"electron_mass_mₑ": 14, "electron_masses_by_direction_mₑ": {"along a": 7.5, "at 9° from b": 12, "normal to the ab plane": "over 50"}, "electron_density_of_states_mass_mₑ": 4.2, "effective_density_of_conduction_states_at_300_K_per_cm3": 2.2e+20, "conduction_bottom_at": "zone-boundary point k = (0.5, 0, 0.5)", "distance_to_the_next_conduction_band_of_its_spin_eV": 0.04, "distance_to_the_conduction_bottom_of_the_other_spin_eV": 0.19, "hole_mass_mₑ": 7.4, "hole_masses_by_direction_mₑ": {"at 2° from [110]": 3.6, "at 7° from [1−10]": 8.2, "normal to the ab plane": "over 50"}, "hole_density_of_states_mass_mₑ": 4.7, "effective_density_of_valence_states_at_300_K_per_cm3": 2.5e+20, "valence_top_at": "near k = (0.31, 0.51, 0.35)", "distance_to_the_next_valence_band_of_its_spin_eV": 0.01, "distance_to_the_valence_top_of_the_other_spin_eV": 0.15}, "ground_state": {"method": "r²SCAN", "program": "dft", "energy_above_hull_meV_per_atom": 18, "magnetic_order": "ferrimagnetic", "kind_of_order_is_decided_in_this_method": false}, "notes_on_the_results": {"notes": ["Electrons, whose edge lies at the zone-boundary point k = (0.5, 0, 0.5): 7.45 mₑ along a, 12.4 at 9° from b and 170 normal to the ab plane, with a harmonic mean of 13.6. Their density-of-states mass, that of one band with both spins which would hold as many carriers as all their valleys do, is 4.19 mₑ. At the edge's own wavevector, the next band of its spin lies 0.16 eV higher. Among the states within 0.1 eV of the edge, that vertical distance falls to about 0.04 eV. The other spin's edge lies about 0.19 eV higher.", "Holes, whose edge lies at a point near k = (0.31, 0.51, 0.35): 3.64 mₑ at 2° from [110], 8.23 at 7° from [1−10] and 150 normal to the ab plane, with a harmonic mean of 7.45. Their density-of-states mass, that of one band with both spins which would hold as many carriers as all their valleys do, is 4.65 mₑ. At the edge's own wavevector, the next band of its spin lies 0.13 eV lower. Among the states within 0.1 eV of the edge, that vertical distance falls to about 0.01 eV. The other spin's edge lies about 0.15 eV lower.", "The gap of these bands, 0.22 eV, is well under HSE06's, 1.54, but HSE06 can overstate the gaps of such compounds, so either may be the nearer.", "The real crystal may be a metal, without these band edges.", "The remaining notes are on the crystal's structure and ground state.", "The crystal's relaxation began in space group R-3c with 28 atoms in the primitive cell, and didn't keep that symmetry.", "The magnetic order is undecided, since the orders that were compared may have ended in different structures or states.", "Without a U, the gap in r²SCAN of a compound with moments on an open d shell can be several times too narrow.", "The ground state leaves out spin–orbit coupling, which is strong on Ru, and can change or remove the moments, and with them the order and any gap."]}, "run_times": {"this_property": ["r²SCAN single point with band energies, 7 runs (56 atoms, 60 k-points, spin-polarised): from 2.5 min (bands at 1 k-point) to 8.7 min (bands at 160 k-points) on 16 vCPUs (Intel Xeon), summing to 36 min.", "BoltzTraP2, band interpolation and Boltzmann transport (56 atoms, 21 bands, 246 irreducible k-points): 4 s on 4 vCPUs (AMD EPYC).", "Together these used 9.7 vCPU-hours."]}}